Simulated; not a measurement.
{"formula": "CoNiCuGe2", "space_group": "Pmma", "property": "Bader charges", "method": {"name": "r²SCAN, with Bader's analysis of the density", "program": "our DFT code", "known_error": "In our tests on over 100 crystals, our DFT code's and VASP's mean charges of an element differed by 0.01 e in the median, and by about 0.3 e at most, in perchlorates, where our DFT code's match a calculation with all the electrons."}, "notes": ["Sites are numbered by element in the order of the structure's list, and are given only where an element's atoms differ by 0.05 e or more.", "A Bader charge is not an oxidation state: in a salt it's usually smaller, and in an alloy it also counts how the atoms share the space.", "Our own script averages the atoms' charges, and gives any maximum of the density on a bond between two like atoms of a non-metal or metalloid to those atoms.", "Electrons between the atoms, as in an electride, count as an atom's unless the density has a maximum there.", "The remaining notes are on the crystal's structure and ground state.", "r²SCAN puts the magnetic metals Cr, Fe and Co too low in energy beside many of their compounds, so one that has been made can seem unstable, most of all where that element is among its competing phases."], "caution": "The crystal's structure or ground state is in some doubt; see the notes after the results.", "structure": {"cell": {"a": 5.001, "b": 3.825, "c": 6.65}, "sites": [["Co", "2a", 0, 0, 0], ["Ni", "2e", 0.25, 0, 0.3355], ["Cu", "2d", 0, 0.5, 0.5], ["Ge", "2e", 0.25, 0, 0.6927], ["Ge", "2f", 0.25, 0.5, 0.1163]], "relaxed_in": "r²SCAN", "starting_structure": "a calculated one, made by putting other elements into a structure from the Materials Project or the Crystallography Open Database and relaxing it with the learned potential PET-OMat"}, "values": {"mean_charges_e": {"Co": -0.09, "Ni": -0.15, "Cu": 0.03, "Ge": 0.1}, "charges_of_unlike_sites_e": {"Ge1": 0.06, "Ge2": 0.15}, "mean_basin_volumes_Å3": {"Co": 11.1, "Ni": 10.9, "Cu": 11.7, "Ge": 14.9}}, "ground_state": {"method": "r²SCAN", "program": "our DFT code", "energy_above_hull_meV_per_atom": 24, "magnetic_order": "antiferromagnetic"}, "notes_on_the_results": {"notes": ["The remaining notes are on the crystal's structure and ground state.", "DFT often gives a metal weak moments that the real one lacks, so this one's may not be real."]}, "run_times": {"this_property": ["Our DFT code, r²SCAN single point with Bader charges (20 atoms, 360 k-points, spin-polarised): 81 s on 16 vCPUs (AMD EPYC)."]}}